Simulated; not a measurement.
{"material": "Si₀.₀₆₂₅Ge₀.₈₄₃₇₅Sn₀.₀₉₃₇₅/Zn₀.₅₆₂₅Cd₀.₄₃₇₅S₀.₆₈₇₅Se₀.₃₁₂₅ on Ge(110)", "family": "junctions between semiconductors of different families", "design": {"substrate": "Ge", "face": "110", "first": "Si0.0625Ge0.84375Sn0.09375", "second": "Zn0.5625Cd0.4375S0.6875Se0.3125"}, "junction": "Si₀.₀₆₂₅Ge₀.₈₄₃₇₅Sn₀.₀₉₃₇₅/Zn₀.₅₆₂₅Cd₀.₄₃₇₅S₀.₆₈₇₅Se₀.₃₁₂₅ on Ge(110)", "substrate": "Ge", "face": "110", "method": "VASP. Each layer is strained to the substrate's lattice and relaxed in r²SCAN+rVV10. Its band edges are HSE06's, plus the shift that spin–orbit coupling gives the valence edge in r²SCAN. A superlattice of the two, relaxed in r²SCAN, lines them up. An alloy's conduction edge is the centre of its lowest unfolded valley. Its valence edge comes from the centre of its cell's three top levels, split again by the standard three-band formula, with its parents' calculated splitting under this strain and the cell's own strength of spin–orbit coupling.", "check_against_measurements": {"summary": "Against 14 measured junctions between families, the barrier for holes missed by 0.38 eV on average and by up to 0.75. Ten have germanium or its tin alloy as one side, six of them from one laboratory, and all ten steps came out too large in size. Only two join a III–V to a II–VI, and both came out about 0.2 eV too small. The other two, with silicon and copper chloride, came out 0.6 eV too small, and silicon-rich layers were left out of these rules after that was seen. Ten were measured on (001), where the offset depends on the interface's make-up, and all were calculated on (110). Barriers for electrons missed by 0.34 on average, their changes were no better than predicting none, and the gaps weren't scored.", "properties": {"barrier for holes": {"bar": "missed, with values 0.38 eV off on average against a bar of 0.34, though its error in a change is 0.17 where predicting no change has 0.49", "least_change_taken_as_resolved": "0.65 eV"}}, "failed": {"barrier for electrons": "an error in a change of 0.34 eV, against a bar of 0.17 and 0.33 for predicting no change"}}, "limits": "The atoms are at rest and the interfaces abrupt. Each layer is taken as coherent and uniform, whether or not it could be grown so. This method's gaps are mostly too small, by up to about 0.3 eV in cubic III–V compounds, 0.5 in cubic II–VI ones and 0.9 in ZnO, so it can close a narrow gap that is really open. Real interfaces between families mix and dope each other, which is left out. Against the centre of the top levels in cells of 256 atoms, in r²SCAN without spin–orbit coupling, an alloy's valence edge was mostly within 0.04 eV, but up to 0.12 too low in alloys of very unlike anions, whose highest, partly localised level lay up to 0.18 above it. The small cell also mixes the valleys, so the conduction edge can lie 0.3 eV above the cell's lowest level, and is then uncertain by about 0.1.", "definition": "A barrier is the step in energy that a carrier meets in passing from the first layer into the second, as the mean of the superlattice's two interfaces. For electrons it is the second layer's conduction edge less the first's, and for holes the first layer's valence edge less the second's.", "barriers_eV": {"HSE06": {"electrons": -0.09, "holes": 1.899}, "HSE06 with spin–orbit coupling": {"electrons": -0.09, "holes": 1.946}}, "alignment_as_calculated": "of type II, with electrons in the second layer and holes in the first, whose edges lie 0.34 eV apart (within the method's error of touching), though its smaller barrier is near enough to zero for the method's error to change the type", "first_layer": {"material": "Si0.0625Ge0.84375Sn0.09375", "cell": "one special quasirandom structure of 32 atoms", "unstrained_a_by_Vegards_law_A": 5.719, "mean_strain_in_plane_percent": -1.21, "strain_along_growth_axis_percent": 0.66, "mean_tensile_stress_in_plane_GPa": -2.3, "mean_bond_lengths_A": {"Ge–Ge": 2.445, "Ge–Sn": 2.564, "Si–Ge": 2.413, "Si–Sn": 2.539}, "band_gap_eV": {"HSE06": 0.543, "HSE06 with spin–orbit coupling": 0.433}, "HSE06_valleys_above_conduction_edge_eV": {"L": [0.26, 0.26, 0.05, 0.0], "Γ": [0.17], "Δ": [0.35, 0.35, 0.2], "X": [0.48, 0.51, 0.27]}, "splitting_of_top_two_valence_bands_from_its_parents_under_this_strain_eV": 0.092, "small_cells_own_highest_level_above_the_valence_edge_eV": -0.019, "structure_before_relaxing": {"cell_A": [[7.99, 0.0, 0.0], [0.0, 11.3, 0.0], [0.0, 0.0, 8.147]], "symbols": ["Ge", "Ge", "Ge", "Si", "Ge", "Ge", "Ge", "Ge", "Ge", "Si", "Ge", "Sn", "Ge", "Ge", "Ge", "Sn", "Ge", "Ge", "Ge", "Ge", "Ge", "Ge", "Ge", "Ge", "Sn", "Ge", "Ge", "Ge", "Ge", "Ge", "Ge", "Ge"], "positions_A": [[0.0, 0.0, 1.018], [0.0, 1.412, 3.055], [1.998, 2.825, 3.055], [1.998, 4.238, 1.018], [0.0, 0.0, 5.092], [0.0, 1.412, 7.129], [1.998, 2.825, 7.129], [1.998, 4.238, 5.092], [0.0, 5.65, 1.018], [0.0, 7.062, 3.055], [1.998, 8.475, 3.055], [1.998, 9.888, 1.018], [0.0, 5.65, 5.092], [0.0, 7.062, 7.129], [1.998, 8.475, 7.129], [1.998, 9.888, 5.092], [3.995, 0.0, 1.018], [3.995, 1.412, 3.055], [5.993, 2.825, 3.055], [5.993, 4.238, 1.018], [3.995, 0.0, 5.092], [3.995, 1.412, 7.129], [5.993, 2.825, 7.129], [5.993, 4.238, 5.092], [3.995, 5.65, 1.018], [3.995, 7.062, 3.055], [5.993, 8.475, 3.055], [5.993, 9.888, 1.018], [3.995, 5.65, 5.092], [3.995, 7.062, 7.129], [5.993, 8.475, 7.129], [5.993, 9.888, 5.092]]}, "structure_after_relaxing": {"cell_A": [[7.99, 0.0, 0.0], [0.0, 11.3, 0.0], [0.0, 0.0, 8.141]], "symbols": ["Ge", "Ge", "Ge", "Si", "Ge", "Ge", "Ge", "Ge", "Ge", "Si", "Ge", "Sn", "Ge", "Ge", "Ge", "Sn", "Ge", "Ge", "Ge", "Ge", "Ge", "Ge", "Ge", "Ge", "Sn", "Ge", "Ge", "Ge", "Ge", "Ge", "Ge", "Ge"], "positions_A": [[-0.082, 0.079, 1.018], [-0.029, 1.436, 3.064], [1.978, 2.833, 3.038], [1.901, 4.163, 1.022], [-0.081, 0.092, 5.088], [-0.029, 1.435, 7.112], [1.973, 2.84, 7.138], [1.988, 4.239, 5.083], [0.006, 5.628, 1.049], [-0.027, 7.001, 3.053], [1.955, 8.319, 3.071], [1.998, 9.865, 1.024], [-0.02, 5.656, 5.06], [-0.029, 6.998, 7.127], [1.984, 8.344, 7.106], [1.981, 9.896, 5.082], [4.082, 0.076, 1.022], [4.02, 1.46, 3.047], [6.007, 2.855, 3.066], [6.082, 4.161, 1.022], [4.078, 0.087, 5.084], [4.021, 1.462, 7.13], [6.012, 2.862, 7.11], [5.998, 4.236, 5.083], [3.984, 5.614, 1.016], [4.028, 7.075, 3.136], [6.036, 8.482, 3.067], [5.999, 9.883, 1.023], [4.012, 5.634, 5.087], [4.032, 7.075, 7.038], [6.013, 8.507, 7.111], [6.014, 9.909, 5.084]]}}, "second_layer": {"material": "Zn0.5625Cd0.4375S0.6875Se0.3125", "cell": "one special quasirandom structure of 32 atoms", "unstrained_a_by_Vegards_law_A": 5.669, "mean_strain_in_plane_percent": -0.34, "strain_along_growth_axis_percent": 0.17, "mean_tensile_stress_in_plane_GPa": -0.3, "mean_bond_lengths_A": {"Cd–S": 2.526, "Cd–Se": 2.611, "Zn–S": 2.352, "Zn–Se": 2.439}, "band_gap_eV": {"HSE06": 2.353, "HSE06 with spin–orbit coupling": 2.29}, "HSE06_valleys_above_conduction_edge_eV": {"Γ": [0.0], "L": [1.58, 1.6, 1.55, 1.55], "X": [1.79, 1.79, 1.72], "Δ": [1.92, 1.92, 1.85]}, "splitting_of_top_two_valence_bands_from_its_parents_under_this_strain_eV": 0.02, "small_cells_own_highest_level_above_the_valence_edge_eV": 0.022, "structure_before_relaxing": {"cell_A": [[7.99, 0.0, 0.0], [0.0, 11.3, 0.0], [0.0, 0.0, 8.033]], "symbols": ["Zn", "S", "Zn", "S", "Zn", "S", "Cd", "S", "Zn", "Se", "Zn", "Se", "Cd", "Se", "Cd", "S", "Zn", "S", "Zn", "Se", "Cd", "S", "Cd", "S", "Cd", "S", "Zn", "S", "Cd", "Se", "Zn", "S"], "positions_A": [[0.0, 0.0, 1.004], [0.0, 1.412, 3.012], [1.998, 2.825, 3.012], [1.998, 4.238, 1.004], [0.0, 0.0, 5.021], [0.0, 1.412, 7.029], [1.998, 2.825, 7.029], [1.998, 4.238, 5.021], [0.0, 5.65, 1.004], [0.0, 7.062, 3.012], [1.998, 8.475, 3.012], [1.998, 9.888, 1.004], [0.0, 5.65, 5.021], [0.0, 7.062, 7.029], [1.998, 8.475, 7.029], [1.998, 9.888, 5.021], [3.995, 0.0, 1.004], [3.995, 1.412, 3.012], [5.993, 2.825, 3.012], [5.993, 4.238, 1.004], [3.995, 0.0, 5.021], [3.995, 1.412, 7.029], [5.993, 2.825, 7.029], [5.993, 4.238, 5.021], [3.995, 5.65, 1.004], [3.995, 7.062, 3.012], [5.993, 8.475, 3.012], [5.993, 9.888, 1.004], [3.995, 5.65, 5.021], [3.995, 7.062, 7.029], [5.993, 8.475, 7.029], [5.993, 9.888, 5.021]]}, "structure_after_relaxing": {"cell_A": [[7.99, 0.0, 0.0], [0.0, 11.3, 0.0], [0.0, 0.0, 8.03]], "symbols": ["Zn", "S", "Zn", "S", "Zn", "S", "Cd", "S", "Zn", "Se", "Zn", "Se", "Cd", "Se", "Cd", "S", "Zn", "S", "Zn", "Se", "Cd", "S", "Cd", "S", "Cd", "S", "Zn", "S", "Cd", "Se", "Zn", "S"], "positions_A": [[-0.084, 0.029, 1.061], [-0.019, 1.365, 3.019], [1.956, 2.714, 2.967], [1.885, 4.197, 1.135], [-0.025, -0.02, 4.953], [-0.0, 1.14, 7.012], [1.953, 2.747, 7.076], [2.016, 4.044, 4.893], [0.047, 5.63, 1.076], [0.008, 7.204, 2.926], [2.027, 8.578, 3.042], [2.009, 10.065, 1.131], [-0.007, 5.559, 4.954], [-0.106, 7.029, 7.121], [1.951, 8.623, 6.996], [1.886, 9.968, 4.882], [4.087, 0.048, 1.057], [4.003, 1.491, 2.891], [6.023, 2.679, 3.02], [6.083, 4.199, 1.127], [4.03, -0.002, 4.946], [3.992, 1.269, 7.128], [6.03, 2.719, 7.009], [5.976, 4.043, 4.882], [3.932, 5.698, 1.121], [4.002, 7.345, 3.041], [5.977, 8.61, 3.0], [5.991, 9.957, 1.041], [4.007, 5.614, 4.892], [4.106, 7.166, 6.997], [6.037, 8.648, 7.075], [6.114, 9.846, 5.015]]}}, "superlattice_before_relaxing": {"cell_A": [[7.99, 0.0, 0.0], [0.0, 11.3, 0.0], [0.0, 0.0, 32.343]], "symbols": ["Ge", "Ge", "Ge", "Si", "Ge", "Ge", "Ge", "Ge", "Ge", "Si", "Ge", "Sn", "Ge", "Ge", "Ge", "Sn", "Ge", "Ge", "Ge", "Ge", "Ge", "Ge", "Ge", "Ge", "Sn", "Ge", "Ge", "Ge", "Ge", "Ge", "Ge", "Ge", "Ge", "Ge", "Ge", "Si", "Ge", "Ge", "Ge", "Ge", "Ge", "Si", "Ge", "Sn", "Ge", "Ge", "Ge", "Sn", "Ge", "Ge", "Ge", "Ge", "Ge", "Ge", "Ge", "Ge", "Sn", "Ge", "Ge", "Ge", "Ge", "Ge", "Ge", "Ge", "Zn", "S", "Zn", "S", "Zn", "S", "Cd", "S", "Zn", "Se", "Zn", "Se", "Cd", "Se", "Cd", "S", "Zn", "S", "Zn", "Se", "Cd", "S", "Cd", "S", "Cd", "S", "Zn", "S", "Cd", "Se", "Zn", "S", "Zn", "S", "Zn", "S", "Zn", "S", "Cd", "S", "Zn", "Se", "Zn", "Se", "Cd", "Se", "Cd", "S", "Zn", "S", "Zn", "Se", "Cd", "S", "Cd", "S", "Cd", "S", "Zn", "S", "Cd", "Se", "Zn", "S"], "positions_A": [[7.908, 0.079, 1.018], [7.961, 1.436, 3.064], [1.978, 2.833, 3.038], [1.901, 4.163, 1.022], [7.909, 0.092, 5.088], [7.962, 1.435, 7.112], [1.973, 2.84, 7.138], [1.988, 4.239, 5.083], [0.006, 5.628, 1.049], [7.963, 7.001, 3.053], [1.955, 8.319, 3.071], [1.998, 9.865, 1.024], [7.97, 5.656, 5.06], [7.962, 6.998, 7.127], [1.984, 8.344, 7.106], [1.981, 9.896, 5.082], [4.082, 0.076, 1.022], [4.02, 1.46, 3.047], [6.007, 2.855, 3.066], [6.082, 4.161, 1.022], [4.078, 0.087, 5.084], [4.021, 1.462, 7.13], [6.012, 2.862, 7.11], [5.998, 4.236, 5.083], [3.984, 5.614, 1.016], [4.028, 7.075, 3.136], [6.036, 8.482, 3.067], [5.999, 9.883, 1.023], [4.012, 5.634, 5.087], [4.032, 7.075, 7.038], [6.013, 8.507, 7.111], [6.014, 9.909, 5.084], [7.908, 0.079, 9.159], [7.961, 1.436, 11.205], [1.978, 2.833, 11.179], [1.901, 4.163, 9.163], [7.909, 0.092, 13.229], [7.962, 1.435, 15.254], [1.973, 2.84, 15.279], [1.988, 4.239, 13.225], [0.006, 5.628, 9.19], [7.963, 7.001, 11.194], [1.955, 8.319, 11.212], [1.998, 9.865, 9.165], [7.97, 5.656, 13.202], [7.962, 6.998, 15.268], [1.984, 8.344, 15.247], [1.981, 9.896, 13.224], [4.082, 0.076, 9.163], [4.02, 1.46, 11.188], [6.007, 2.855, 11.207], [6.082, 4.161, 9.163], [4.078, 0.087, 13.226], [4.021, 1.462, 15.271], [6.012, 2.862, 15.251], [5.998, 4.236, 13.225], [3.984, 5.614, 9.158], [4.028, 7.075, 11.278], [6.036, 8.482, 11.208], [5.999, 9.883, 9.164], [4.012, 5.634, 13.228], [4.032, 7.075, 15.179], [6.013, 8.507, 15.252], [6.014, 9.909, 13.225], [7.906, 0.029, 17.344], [7.971, 1.365, 19.302], [1.956, 2.714, 19.25], [1.885, 4.197, 17.417], [7.965, 11.28, 21.236], [7.99, 1.14, 23.294], [1.953, 2.747, 23.359], [2.016, 4.044, 21.176], [0.047, 5.63, 17.358], [0.008, 7.204, 19.208], [2.027, 8.578, 19.324], [2.009, 10.065, 17.414], [7.983, 5.559, 21.237], [7.884, 7.029, 23.403], [1.951, 8.623, 23.279], [1.886, 9.968, 21.165], [4.087, 0.048, 17.339], [4.003, 1.491, 19.174], [6.023, 2.679, 19.302], [6.083, 4.199, 17.41], [4.03, 11.298, 21.229], [3.992, 1.269, 23.411], [6.03, 2.719, 23.292], [5.976, 4.043, 21.164], [3.932, 5.698, 17.404], [4.002, 7.345, 19.324], [5.977, 8.61, 19.282], [5.991, 9.957, 17.324], [4.007, 5.614, 21.174], [4.106, 7.166, 23.28], [6.037, 8.648, 23.358], [6.114, 9.846, 21.298], [7.906, 0.029, 25.374], [7.971, 1.365, 27.332], [1.956, 2.714, 27.28], [1.885, 4.197, 25.448], [7.965, 11.28, 29.266], [7.99, 1.14, 31.325], [1.953, 2.747, 31.389], [2.016, 4.044, 29.206], [0.047, 5.63, 25.389], [0.008, 7.204, 27.239], [2.027, 8.578, 27.355], [2.009, 10.065, 25.444], [7.983, 5.559, 29.267], [7.884, 7.029, 31.434], [1.951, 8.623, 31.309], [1.886, 9.968, 29.195], [4.087, 0.048, 25.37], [4.003, 1.491, 27.204], [6.023, 2.679, 27.333], [6.083, 4.199, 25.44], [4.03, 11.298, 29.259], [3.992, 1.269, 31.441], [6.03, 2.719, 31.322], [5.976, 4.043, 29.195], [3.932, 5.698, 25.434], [4.002, 7.345, 27.354], [5.977, 8.61, 27.313], [5.991, 9.957, 25.354], [4.007, 5.614, 29.205], [4.106, 7.166, 31.31], [6.037, 8.648, 31.388], [6.114, 9.846, 29.328]]}, "superlattice_after_relaxing": {"cell_A": [[7.99, 0.0, 0.0], [0.0, 11.3, 0.0], [0.0, 0.0, 32.343]], "symbols": ["Ge", "Ge", "Ge", "Si", "Ge", "Ge", "Ge", "Ge", "Ge", "Si", "Ge", "Sn", "Ge", "Ge", "Ge", "Sn", "Ge", "Ge", "Ge", "Ge", "Ge", "Ge", "Ge", "Ge", "Sn", "Ge", "Ge", "Ge", "Ge", "Ge", "Ge", "Ge", "Ge", "Ge", "Ge", "Si", "Ge", "Ge", "Ge", "Ge", "Ge", "Si", "Ge", "Sn", "Ge", "Ge", "Ge", "Sn", "Ge", "Ge", "Ge", "Ge", "Ge", "Ge", "Ge", "Ge", "Sn", "Ge", "Ge", "Ge", "Ge", "Ge", "Ge", "Ge", "Zn", "S", "Zn", "S", "Zn", "S", "Cd", "S", "Zn", "Se", "Zn", "Se", "Cd", "Se", "Cd", "S", "Zn", "S", "Zn", "Se", "Cd", "S", "Cd", "S", "Cd", "S", "Zn", "S", "Cd", "Se", "Zn", "S", "Zn", "S", "Zn", "S", "Zn", "S", "Cd", "S", "Zn", "Se", "Zn", "Se", "Cd", "Se", "Cd", "S", "Zn", "S", "Zn", "Se", "Cd", "S", "Cd", "S", "Cd", "S", "Zn", "S", "Cd", "Se", "Zn", "S"], "positions_A": [[7.91, 0.136, 1.1], [7.95, 1.676, 3.057], [1.983, 3.059, 3.13], [1.881, 4.334, 1.104], [7.911, 0.311, 5.088], [7.964, 1.647, 7.131], [1.974, 3.052, 7.21], [1.991, 4.45, 5.169], [-0.017, 5.745, 1.272], [7.956, 7.255, 3.15], [1.954, 8.55, 3.129], [2.008, 9.962, 0.99], [7.974, 5.866, 5.123], [7.966, 7.221, 7.173], [1.982, 8.573, 7.184], [1.982, 10.113, 5.148], [4.092, 0.134, 1.187], [4.028, 1.689, 3.095], [5.998, 3.096, 3.17], [6.098, 4.271, 1.071], [4.078, 0.302, 5.124], [4.02, 1.677, 7.164], [6.014, 3.072, 7.189], [5.997, 4.456, 5.183], [4.001, 5.732, 1.13], [4.034, 7.319, 3.169], [6.039, 8.726, 3.124], [6.001, 9.957, 0.982], [4.01, 5.854, 5.119], [4.027, 7.303, 7.07], [6.015, 8.725, 7.169], [6.014, 10.131, 5.144], [7.909, 0.294, 9.185], [7.956, 1.651, 11.23], [1.98, 3.043, 11.241], [1.9, 4.375, 9.226], [7.903, 0.309, 13.249], [7.958, 1.489, 15.364], [1.978, 2.879, 15.213], [1.988, 4.464, 13.283], [0.012, 5.843, 9.218], [7.966, 7.207, 11.209], [1.956, 8.519, 11.306], [2.001, 10.082, 9.259], [7.98, 5.899, 13.217], [7.984, 7.096, 15.352], [1.981, 8.509, 15.309], [1.982, 10.12, 13.312], [4.086, 0.291, 9.188], [4.028, 1.677, 11.2], [6.007, 3.082, 11.275], [6.085, 4.382, 9.229], [4.087, 0.292, 13.21], [4.022, 1.509, 15.32], [6.004, 2.914, 15.195], [6.003, 4.474, 13.296], [3.982, 5.828, 9.185], [4.03, 7.275, 11.314], [6.04, 8.679, 11.266], [6.001, 10.098, 9.225], [4.007, 5.874, 13.29], [4.012, 7.19, 15.332], [6.018, 8.586, 15.258], [6.017, 10.11, 13.287], [7.911, -0.017, 17.26], [7.979, 1.156, 19.319], [1.959, 2.492, 19.193], [1.898, 3.989, 17.318], [7.964, 11.074, 21.228], [7.984, 0.949, 23.26], [1.951, 2.552, 23.283], [2.007, 3.852, 21.094], [0.069, 5.521, 17.167], [0.007, 6.993, 19.145], [2.026, 8.359, 19.277], [2.007, 9.874, 17.345], [7.98, 5.375, 21.19], [7.876, 6.805, 23.38], [1.944, 8.387, 23.188], [1.883, 9.766, 21.097], [4.08, -0.009, 17.186], [3.994, 1.269, 19.162], [6.021, 2.44, 19.247], [6.084, 4.049, 17.378], [4.031, 11.084, 21.22], [3.994, 1.08, 23.38], [6.029, 2.537, 23.223], [5.983, 3.844, 21.081], [3.926, 5.595, 17.292], [4.003, 7.147, 19.326], [5.975, 8.397, 19.253], [5.99, 9.829, 17.309], [4.008, 5.398, 21.147], [4.107, 6.949, 23.245], [6.037, 8.431, 23.304], [6.118, 9.638, 21.259], [7.908, -0.184, 25.322], [7.97, 1.151, 27.267], [1.957, 2.488, 27.21], [1.88, 3.984, 25.386], [7.964, 11.068, 29.197], [7.994, 1.042, 31.237], [1.912, 2.762, 31.482], [2.015, 3.795, 29.128], [0.04, 5.418, 25.383], [0.001, 6.986, 27.243], [2.026, 8.362, 27.244], [2.005, 9.844, 25.34], [7.984, 5.289, 29.251], [7.859, 6.854, 31.405], [1.953, 8.448, 31.153], [1.896, 9.791, 29.048], [4.081, -0.167, 25.328], [3.999, 1.259, 27.175], [6.018, 2.446, 27.269], [6.077, 3.985, 25.391], [4.025, 11.132, 29.296], [3.995, 1.217, 31.46], [6.074, 2.711, 31.417], [5.979, 3.79, 29.129], [3.927, 5.483, 25.392], [4.0, 7.131, 27.314], [5.969, 8.408, 27.238], [5.99, 9.746, 25.285], [4.007, 5.33, 29.106], [4.128, 6.972, 31.164], [6.027, 8.559, 31.334], [6.101, 9.665, 29.231]]}, "run_times": ["r²SCAN+rVV10 relaxation of a strained layer in VASP, 2 runs (32 atoms): 1,385 to 1,779 s each on 16 vCPUs (AMD EPYC, Intel Xeon).", "r²SCAN and HSE06 levels of a strained layer in VASP, 2 runs (32 atoms): 1,468 to 3,465 s each on 16 vCPUs (Intel Xeon).", "r²SCAN levels of a strained layer, without and with spin–orbit coupling, in VASP, 2 runs (32 atoms): 474 to 1,119 s each on 16 vCPUs (AMD EPYC).", "r²SCAN relaxation of the superlattice in VASP (128 atoms): 5,303 s on 60 vCPUs (Intel Xeon)."]}